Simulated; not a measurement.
{"formula": "CdP2", "space_group": "P4_32_12", "property": "permittivity and refractive index", "units": {}, "notes": ["The starting structure is a calculated one from the Materials Project, with 24 atoms in the primitive cell.", "A method without structure_from relaxed the crystal itself. Its time sums all of its runs on this crystal, with any search of magnetic orders. A method with structure_from starts from that ground state, whose runs its time leaves out, and so does one with relaxed_again_from, which then relaxes the crystal by its own method. Runs on elements and free atoms, which many crystals share, are mostly left out too. Machines differ, so like runs' times can differ severalfold. K-points are counted before symmetry."], "notes_on_several_methods": [{"methods": ["HSE06 in our DFT code, on the structure from HSE06", "HSE06+D3", "HSEsol", "PBE0", "r²SCAN0", "r²SCANh"], "note": "The force constants come from a coarser k-mesh than usual, and are corrected by the change that r²SCAN shows between the two."}], "caution": "Some of these results are doubtful; see the notes after them.", "calculated": {"the local density approximation": [{"method": "LDA", "program": "our DFT code", "structure_from": "LDA", "calculation": "the dielectric response", "qualified_as": {"refractive index": "of the electrons alone, at long wavelengths", "birefringence": "of the electrons alone, at long wavelengths; in size"}, "caution": "Some of these results are doubtful; see the notes after them.", "values": {"static permittivity": 11.7, "electronic permittivity": 10.4, "refractive index": 3.23, "birefringence": 0.0995}, "details": {"static permittivity": "a mean over directions, with 11.8 along a and 11.4 along c of the calculated P4_32_12 cell", "electronic permittivity": "a mean over directions, with 10.6 along a and 9.99 along c of the calculated P4_32_12 cell", "refractive index": "a mean over directions, with 3.26 along a and 3.16 along c of the calculated P4_32_12 cell"}, "vCPU_hours": 6.1, "longest_run": "Our DFT code, LDA DFPT Γ-point phonons, permittivity and Born charges with their ground state (24 atoms, 50 k-points, 6×6×6 k-mesh for the field's response in a reduced basis): 14 min on 16 vCPUs (Intel Xeon)", "notes_on_the_results": {"notes": ["The k-mesh may be coarse for the vibrations. It wasn't refined further, since a small error in their forces would change the static permittivity by under 4%.", "In LDA, whose gaps are usually too narrow, the least direct gap is only 1.49 eV, so the index and the figures that follow from it may be too large."]}}], "GGAs": [{"method": "BLYP", "program": "our DFT code", "structure_from": "BLYP", "calculation": "the dielectric response", "qualified_as": {"refractive index": "of the electrons alone, at long wavelengths", "birefringence": "of the electrons alone, at long wavelengths; in size"}, "caution": "Some of these results are doubtful; see the notes after them.", "values": {"static permittivity": 12.8, "electronic permittivity": 10.1, "refractive index": 3.18, "birefringence": 0.0741}, "details": {"static permittivity": "a mean over directions, with 12.8 along a and 12.7 along c of the calculated P4_32_12 cell", "electronic permittivity": "a mean over directions, with 10.3 along a and 9.8 along c of the calculated P4_32_12 cell", "refractive index": "a mean over directions, with 3.2 along a and 3.13 along c of the calculated P4_32_12 cell"}, "vCPU_hours": 6.0, "longest_run": "Our DFT code, BLYP DFPT Γ-point phonons, permittivity and Born charges with their ground state (24 atoms, 36 k-points, 288-point k-mesh for the field's response in a reduced basis): 11 min on 16 vCPUs (Intel Xeon)", "notes_on_the_results": {"notes": ["The k-mesh may be coarse for the vibrations. It wasn't refined further, since a small error in their forces would change the static permittivity by under 4%.", "In BLYP, whose gaps are usually too narrow, the least direct gap is only 1.44 eV, so the index and the figures that follow from it may be too large."]}}, {"method": "PBE", "program": "our DFT code", "structure_from": "PBE", "calculation": "the dielectric response", "qualified_as": {"refractive index": "of the electrons alone, at long wavelengths", "birefringence": "of the electrons alone, at long wavelengths; in size"}, "values": {"static permittivity": 11.9, "electronic permittivity": 9.91, "refractive index": 3.15, "birefringence": 0.0985}, "details": {"static permittivity": "a mean over directions, with 12 along a and 11.6 along c of the calculated P4_32_12 cell", "electronic permittivity": "a mean over directions, with 10.1 along a and 9.5 along c of the calculated P4_32_12 cell", "refractive index": "a mean over directions, with 3.18 along a and 3.08 along c of the calculated P4_32_12 cell"}, "vCPU_hours": 1.5, "longest_run": "Our DFT code, PBE DFPT Γ-point phonons, permittivity and Born charges with their ground state (24 atoms, 32 k-points, 576-point k-mesh for the field's response in a reduced basis): 5.7 min on 16 vCPUs (AMD EPYC)"}, {"method": "PBEsol", "program": "our DFT code", "structure_from": "PBEsol", "calculation": "the dielectric response", "qualified_as": {"refractive index": "of the electrons alone, at long wavelengths", "birefringence": "of the electrons alone, at long wavelengths; in size"}, "values": {"static permittivity": 11.7, "electronic permittivity": 10.2, "refractive index": 3.2, "birefringence": 0.105}, "details": {"static permittivity": "a mean over directions, with 11.9 along a and 11.4 along c of the calculated P4_32_12 cell", "electronic permittivity": "a mean over directions, with 10.5 along a and 9.78 along c of the calculated P4_32_12 cell", "refractive index": "a mean over directions, with 3.23 along a and 3.13 along c of the calculated P4_32_12 cell"}, "vCPU_hours": 2.4, "longest_run": "Our DFT code, PBEsol DFPT Γ-point phonons, permittivity and Born charges with their ground state (24 atoms, 32 k-points, 576-point k-mesh for the field's response in a reduced basis): 9.0 min on 16 vCPUs (Intel Xeon)"}, {"method": "PBEsol", "program": "our DFT code", "structure_from": "r²SCAN", "calculation": "the electrons' response", "qualified_as": {"electronic permittivity": "on the structure from r²SCAN", "refractive index": "on the structure from r²SCAN, of the electrons alone, at long wavelengths", "birefringence": "on the structure from r²SCAN, of the electrons alone, at long wavelengths; in size"}, "values": {"electronic permittivity": 10.2, "refractive index": 3.2, "birefringence": 0.106}, "details": {"electronic permittivity": "a mean over directions, with 10.5 along a and 9.8 along c of the calculated P4_32_12 cell", "refractive index": "a mean over directions, with 3.24 along a and 3.13 along c of the calculated P4_32_12 cell"}, "vCPU_hours": 0.5, "longest_run": "Our DFT code, PBEsol DFPT permittivity and Born charges with their ground state (24 atoms, 32 k-points, 576-point k-mesh for the field's response in a reduced basis): 1.8 min on 16 vCPUs (AMD EPYC)"}, {"method": "revPBE", "program": "our DFT code", "structure_from": "revPBE", "calculation": "the dielectric response", "qualified_as": {"refractive index": "of the electrons alone, at long wavelengths", "birefringence": "of the electrons alone, at long wavelengths; in size"}, "values": {"static permittivity": 12.0, "electronic permittivity": 9.69, "refractive index": 3.11, "birefringence": 0.0993}, "details": {"static permittivity": "a mean over directions, with 12.1 along a and 11.7 along c of the calculated P4_32_12 cell", "electronic permittivity": "a mean over directions, with 9.9 along a and 9.28 along c of the calculated P4_32_12 cell", "refractive index": "a mean over directions, with 3.15 along a and 3.05 along c of the calculated P4_32_12 cell"}, "vCPU_hours": 1.8, "longest_run": "Our DFT code, revPBE DFPT Γ-point phonons, permittivity and Born charges with their ground state (24 atoms, 32 k-points, 576-point k-mesh for the field's response in a reduced basis): 6.7 min on 16 vCPUs (AMD EPYC)"}, {"method": "RPBE", "program": "our DFT code", "structure_from": "RPBE", "calculation": "the dielectric response", "qualified_as": {"refractive index": "of the electrons alone, at long wavelengths", "birefringence": "of the electrons alone, at long wavelengths; in size"}, "values": {"static permittivity": 12.0, "electronic permittivity": 9.62, "refractive index": 3.1, "birefringence": 0.101}, "details": {"static permittivity": "a mean over directions, with 12.2 along a and 11.8 along c of the calculated P4_32_12 cell", "electronic permittivity": "a mean over directions, with 9.83 along a and 9.21 along c of the calculated P4_32_12 cell", "refractive index": "a mean over directions, with 3.14 along a and 3.03 along c of the calculated P4_32_12 cell"}, "vCPU_hours": 3.2, "longest_run": "Our DFT code, RPBE DFPT Γ-point phonons, permittivity and Born charges with their ground state (24 atoms, 32 k-points, 576-point k-mesh for the field's response in a reduced basis): 12 min on 16 vCPUs (Intel Xeon)"}], "GGAs with dispersion forces": [{"method": "PBE+D3", "program": "our DFT code", "structure_from": "PBE+D3", "calculation": "the dielectric response", "qualified_as": {"refractive index": "of the electrons alone, at long wavelengths", "birefringence": "of the electrons alone, at long wavelengths; in size"}, "values": {"static permittivity": 11.5, "electronic permittivity": 9.9, "refractive index": 3.15, "birefringence": 0.092}, "details": {"static permittivity": "a mean over directions, with 11.7 along a and 11.3 along c of the calculated P4_32_12 cell", "electronic permittivity": "a mean over directions, with 10.1 along a and 9.52 along c of the calculated P4_32_12 cell", "refractive index": "a mean over directions, with 3.18 along a and 3.08 along c of the calculated P4_32_12 cell"}, "vCPU_hours": 2.3, "longest_run": "Our DFT code, PBE+D3 DFPT Γ-point phonons, permittivity and Born charges with their ground state (24 atoms, 32 k-points, 576-point k-mesh for the field's response in a reduced basis): 8.7 min on 16 vCPUs (Intel Xeon)"}, {"method": "revPBE+D3", "program": "our DFT code", "structure_from": "revPBE+D3", "calculation": "the dielectric response", "qualified_as": {"refractive index": "of the electrons alone, at long wavelengths", "birefringence": "of the electrons alone, at long wavelengths; in size"}, "values": {"static permittivity": 11.3, "electronic permittivity": 9.7, "refractive index": 3.11, "birefringence": 0.0802}, "details": {"static permittivity": "a mean over directions, with 11.3 along a and 11.1 along c of the calculated P4_32_12 cell", "electronic permittivity": "a mean over directions, with 9.87 along a and 9.37 along c of the calculated P4_32_12 cell", "refractive index": "a mean over directions, with 3.14 along a and 3.06 along c of the calculated P4_32_12 cell"}, "vCPU_hours": 1.2, "longest_run": "Our DFT code, revPBE+D3 DFPT Γ-point phonons, permittivity and Born charges with their ground state (24 atoms, 32 k-points, 576-point k-mesh for the field's response in a reduced basis): 4.3 min on 16 vCPUs (AMD EPYC)"}], "meta-GGAs": [{"method": "r²SCAN", "program": "our DFT code", "structure_from": "r²SCAN", "calculation": "the dielectric response", "qualified_as": {"refractive index": "of the electrons alone, at long wavelengths", "birefringence": "of the electrons alone, at long wavelengths; in size"}, "values": {"static permittivity": 10.7, "electronic permittivity": 8.91, "refractive index": 2.98, "birefringence": 0.0968}, "details": {"static permittivity": "a mean over directions, with 10.9 along a and 10.4 along c of the calculated P4_32_12 cell", "electronic permittivity": "a mean over directions, with 9.1 along a and 8.53 along c of the calculated P4_32_12 cell", "refractive index": "a mean over directions, with 3.02 along a and 2.92 along c of the calculated P4_32_12 cell"}, "H100_GPU_hours": 0.042, "longest_run": "Our DFT code, r²SCAN DFPT Γ-point phonons, permittivity and Born charges with their ground state (24 atoms, 32 k-points, 400-point k-mesh for the field's response in a reduced basis): 2.5 min on one H100 GPU"}, {"method": "r²SCAN", "program": "VASP 6.6.1", "structure_from": "r²SCAN", "calculation": "the dielectric response", "qualified_as": {"refractive index": "of the electrons alone, at long wavelengths", "birefringence": "of the electrons alone, at long wavelengths; in size"}, "notes": ["VASP calculated the response to a field from finite fields, and the vibrations at Γ from displacements in r²SCAN, for the crystal as our DFT code relaxed it."], "values": {"static permittivity": 10.6, "electronic permittivity": 8.81, "refractive index": 2.97, "birefringence": 0.0858}, "details": {"static permittivity": "a mean over directions, with 10.7 along a and 10.4 along c of the calculated P4_32_12 cell", "electronic permittivity": "a mean over directions, with 8.97 along a and 8.47 along c of the calculated P4_32_12 cell", "refractive index": "a mean over directions, with 3 along a and 2.91 along c of the calculated P4_32_12 cell"}}, {"method": "r²SCAN", "program": "our DFT code", "structure_from": "r²SCAN+rVV10", "calculation": "the dielectric response", "qualified_as": {"refractive index": "of the electrons alone, at long wavelengths", "birefringence": "of the electrons alone, at long wavelengths; in size"}, "values": {"electronic permittivity": 8.92, "refractive index": 2.99, "birefringence": 0.0918}, "details": {"electronic permittivity": "a mean over directions, with 9.1 along a and 8.56 along c of the calculated P4_32_12 cell", "refractive index": "a mean over directions, with 3.02 along a and 2.93 along c of the calculated P4_32_12 cell"}, "vCPU_hours": 2.6, "longest_run": "Our DFT code, r²SCAN+rVV10 finite-difference Γ-point phonons with their ground state (24 atoms, 32 k-points): 6.9 min on 16 vCPUs (AMD EPYC)", "time_is_shared_with": ["r²SCAN+rVV10"]}, {"method": "r²SCAN", "program": "our DFT code", "structure_from": "r²SCAN+D4", "calculation": "the dielectric response", "qualified_as": {"refractive index": "of the electrons alone, at long wavelengths", "birefringence": "of the electrons alone, at long wavelengths; in size"}, "values": {"electronic permittivity": 8.91, "refractive index": 2.99, "birefringence": 0.0952}, "details": {"electronic permittivity": "a mean over directions, with 9.1 along a and 8.54 along c of the calculated P4_32_12 cell", "refractive index": "a mean over directions, with 3.02 along a and 2.92 along c of the calculated P4_32_12 cell"}, "vCPU_hours": 1.6, "longest_run": "Our DFT code, r²SCAN DFPT permittivity and Born charges with their ground state (24 atoms, 32 k-points, 400-point k-mesh for the field's response in a reduced basis): 3.6 min on 16 vCPUs (AMD EPYC)", "time_is_shared_with": ["r²SCAN+D4"]}, {"method": "r²SCAN with independent particles and r²SCAN's gap", "program": "our DFT code", "structure_from": "r²SCAN", "calculation": "an absorption spectrum", "qualified_as": {"electronic permittivity": "a mean over directions", "refractive index": "at long wavelengths; a mean over directions", "birefringence": "at long wavelengths; in size"}, "values": {"electronic permittivity": 9.31, "refractive index": 3.05, "birefringence": 0.0665}, "vCPU_hours": 0.94, "longest_run": "Our DFT code, r²SCAN single point with independent-particle optics (24 atoms, 32 k-points, 104 empty bands): 14 min on 4 vCPUs (Intel Xeon)"}, {"method": "r²SCAN with spin–orbit coupling, by independent particles and with the shift to HSE06's gap", "program": "our DFT code", "structure_from": "r²SCAN", "calculation": "an absorption spectrum with spin–orbit coupling", "qualified_as": {"electronic permittivity": "a mean over directions"}, "values": {"electronic permittivity": 8.45}, "vCPU_hours": 46, "longest_run": "Our DFT code, r²SCAN+SOC single point with independent-particle optics (24 atoms, 50 k-points, 1,350-point k-mesh for the optics, 208 empty bands): 61 min on 32 vCPUs (Intel Xeon)", "time_is_shared_with": ["r²SCAN with spin–orbit coupling, by independent particles and with the shift to HSE06's gap, at 589 nm", "r²SCAN with spin–orbit coupling, by independent particles and with the shift to HSE06's gap, at long wavelengths"]}, {"method": "r²SCAN with spin–orbit coupling, by independent particles and with the shift to HSE06's gap, at 589 nm", "program": "our DFT code", "structure_from": "r²SCAN", "calculation": "an absorption spectrum with spin–orbit coupling", "qualified_as": {"refractive index": "a mean over directions", "birefringence": "in size"}, "values": {"refractive index": 3.29, "birefringence": 0.0986}, "vCPU_hours": 46, "longest_run": "Our DFT code, r²SCAN+SOC single point with independent-particle optics (24 atoms, 50 k-points, 1,350-point k-mesh for the optics, 208 empty bands): 61 min on 32 vCPUs (Intel Xeon)", "time_is_shared_with": ["r²SCAN with spin–orbit coupling, by independent particles and with the shift to HSE06's gap", "r²SCAN with spin–orbit coupling, by independent particles and with the shift to HSE06's gap, at long wavelengths"]}, {"method": "r²SCAN with spin–orbit coupling, by independent particles and with the shift to HSE06's gap, at long wavelengths", "program": "our DFT code", "structure_from": "r²SCAN", "calculation": "an absorption spectrum with spin–orbit coupling", "qualified_as": {"refractive index": "a mean over directions", "birefringence": "in size"}, "values": {"refractive index": 2.91, "birefringence": 0.0589}, "vCPU_hours": 46, "longest_run": "Our DFT code, r²SCAN+SOC single point with independent-particle optics (24 atoms, 50 k-points, 1,350-point k-mesh for the optics, 208 empty bands): 61 min on 32 vCPUs (Intel Xeon)", "time_is_shared_with": ["r²SCAN with spin–orbit coupling, by independent particles and with the shift to HSE06's gap", "r²SCAN with spin–orbit coupling, by independent particles and with the shift to HSE06's gap, at 589 nm"]}, {"method": "r²SCAN+D3", "program": "our DFT code", "structure_from": "r²SCAN+D3", "calculation": "the dielectric response", "qualified_as": {"refractive index": "of the electrons alone, at long wavelengths", "birefringence": "of the electrons alone, at long wavelengths; in size"}, "values": {"static permittivity": 10.6, "electronic permittivity": 8.92, "refractive index": 2.99, "birefringence": 0.0944}, "details": {"static permittivity": "a mean over directions, with 10.7 along a and 10.3 along c of the calculated P4_32_12 cell", "electronic permittivity": "a mean over directions, with 9.1 along a and 8.54 along c of the calculated P4_32_12 cell", "refractive index": "a mean over directions, with 3.02 along a and 2.92 along c of the calculated P4_32_12 cell"}, "vCPU_hours": 2.1, "longest_run": "Our DFT code, r²SCAN+D3 DFPT Γ-point phonons, permittivity and Born charges with their ground state (24 atoms, 32 k-points, 400-point k-mesh for the field's response in a reduced basis): 8.1 min on 16 vCPUs (AMD EPYC)"}, {"method": "r²SCAN+D4", "program": "our DFT code", "structure_from": "r²SCAN+D4", "calculation": "the dielectric response", "values": {"static permittivity": 10.6}, "details": {"static permittivity": "a mean over directions, with 10.8 along a and 10.3 along c of the calculated P4_32_12 cell"}, "vCPU_hours": 1.6, "longest_run": "Our DFT code, r²SCAN DFPT permittivity and Born charges with their ground state (24 atoms, 32 k-points, 400-point k-mesh for the field's response in a reduced basis): 3.6 min on 16 vCPUs (AMD EPYC)", "time_is_shared_with": ["r²SCAN"]}, {"method": "r²SCAN+rVV10", "program": "our DFT code", "structure_from": "r²SCAN+rVV10", "calculation": "the dielectric response", "values": {"static permittivity": 10.6}, "details": {"static permittivity": "a mean over directions, with 10.8 along a and 10.4 along c of the calculated P4_32_12 cell"}, "vCPU_hours": 2.6, "longest_run": "Our DFT code, r²SCAN+rVV10 finite-difference Γ-point phonons with their ground state (24 atoms, 32 k-points): 6.9 min on 16 vCPUs (AMD EPYC)", "time_is_shared_with": ["r²SCAN"]}], "hybrid functionals": [{"method": "HSE06", "program": "our DFT code", "structure_from": "HSE06", "calculation": "the dielectric response", "qualified_as": {"refractive index": "of the electrons alone, at long wavelengths", "birefringence": "of the electrons alone, at long wavelengths; in size"}, "caution": "Some of these results are doubtful; see the notes after them.", "values": {"static permittivity": 9.9, "electronic permittivity": 8.15, "refractive index": 2.86, "birefringence": 0.0953}, "details": {"static permittivity": "a mean over directions, with 10 along a and 9.62 along c of the calculated P4_32_12 cell", "electronic permittivity": "a mean over directions, with 8.33 along a and 7.79 along c of the calculated P4_32_12 cell", "refractive index": "a mean over directions, with 2.89 along a and 2.79 along c of the calculated P4_32_12 cell"}, "vCPU_hours": 30, "longest_run": "Our DFT code, HSE06 DFPT Γ-point phonons with their ground state (24 atoms, 16 k-points): 29 min on 32 vCPUs (Intel Xeon)"}, {"method": "HSE06", "program": "our DFT code", "structure_from": "r²SCAN", "calculation": "the electrons' response", "qualified_as": {"electronic permittivity": "on the structure from r²SCAN", "refractive index": "on the structure from r²SCAN, of the electrons alone, at long wavelengths", "birefringence": "on the structure from r²SCAN, of the electrons alone, at long wavelengths; in size"}, "caution": "Some of these results are doubtful; see the notes after them.", "values": {"electronic permittivity": 8.17, "refractive index": 2.86, "birefringence": 0.0961}, "details": {"electronic permittivity": "a mean over directions, with 8.35 along a and 7.81 along c of the calculated P4_32_12 cell", "refractive index": "a mean over directions, with 2.89 along a and 2.79 along c of the calculated P4_32_12 cell"}, "vCPU_hours": 16, "longest_run": "Our DFT code, HSE06 DFPT permittivity and Born charges with their ground state (24 atoms, 16 k-points): 26 min on 32 vCPUs (Intel Xeon)"}, {"method": "HSE06+D3", "program": "our DFT code", "structure_from": "HSE06+D3", "calculation": "the dielectric response", "qualified_as": {"refractive index": "of the electrons alone, at long wavelengths", "birefringence": "of the electrons alone, at long wavelengths; in size"}, "caution": "Some of these results are doubtful; see the notes after them.", "values": {"static permittivity": 9.63, "electronic permittivity": 8.2, "refractive index": 2.86, "birefringence": 0.088}, "details": {"static permittivity": "a mean over directions, with 9.75 along a and 9.38 along c of the calculated P4_32_12 cell", "electronic permittivity": "a mean over directions, with 8.37 along a and 7.86 along c of the calculated P4_32_12 cell", "refractive index": "a mean over directions, with 2.89 along a and 2.8 along c of the calculated P4_32_12 cell"}, "vCPU_hours": 42, "longest_run": "Our DFT code, HSE06+D3 DFPT Γ-point phonons with their ground state (24 atoms, 16 k-points): 54 min on 32 vCPUs (Intel Xeon)"}, {"method": "HSEsol", "program": "our DFT code", "structure_from": "HSEsol", "calculation": "the dielectric response", "qualified_as": {"refractive index": "of the electrons alone, at long wavelengths", "birefringence": "of the electrons alone, at long wavelengths; in size"}, "caution": "Some of these results are doubtful; see the notes after them.", "values": {"static permittivity": 9.81, "electronic permittivity": 8.34, "refractive index": 2.89, "birefringence": 0.0963}, "details": {"static permittivity": "a mean over directions, with 9.95 along a and 9.51 along c of the calculated P4_32_12 cell", "electronic permittivity": "a mean over directions, with 8.53 along a and 7.97 along c of the calculated P4_32_12 cell", "refractive index": "a mean over directions, with 2.92 along a and 2.82 along c of the calculated P4_32_12 cell"}, "vCPU_hours": 20, "longest_run": "Our DFT code, HSEsol DFPT Γ-point phonons with their ground state (24 atoms, 16 k-points): 18 min on 32 vCPUs (AMD EPYC)"}, {"method": "PBE0", "program": "our DFT code", "structure_from": "PBE0", "calculation": "the dielectric response", "qualified_as": {"refractive index": "of the electrons alone, at long wavelengths", "birefringence": "of the electrons alone, at long wavelengths; in size"}, "caution": "Some of these results are doubtful; see the notes after them.", "values": {"static permittivity": 9.68, "electronic permittivity": 7.97, "refractive index": 2.82, "birefringence": 0.092}, "details": {"static permittivity": "a mean over directions, with 9.82 along a and 9.41 along c of the calculated P4_32_12 cell", "electronic permittivity": "a mean over directions, with 8.14 along a and 7.63 along c of the calculated P4_32_12 cell", "refractive index": "a mean over directions, with 2.85 along a and 2.76 along c of the calculated P4_32_12 cell"}, "vCPU_hours": 52, "longest_run": "Our DFT code, PBE0 DFPT Γ-point phonons with their ground state (24 atoms, 16 k-points): 77 min on 32 vCPUs (Intel Xeon)"}, {"method": "r²SCAN with independent particles and HSE06's gap", "program": "our DFT code", "structure_from": "r²SCAN", "calculation": "an absorption spectrum", "qualified_as": {"electronic permittivity": "a mean over directions"}, "values": {"electronic permittivity": 8.45}, "vCPU_hours": 2.7, "longest_run": "Our DFT code, HSE06 single point with band energies (24 atoms, 18 k-points, bands at 7 k-points): 8.3 min on 16 vCPUs (Intel Xeon)", "time_is_shared_with": ["r²SCAN with independent particles and HSE06's gap, at 589 nm", "r²SCAN with independent particles and HSE06's gap, at long wavelengths"]}, {"method": "r²SCAN with independent particles and HSE06's gap, at 589 nm", "program": "our DFT code", "structure_from": "r²SCAN", "calculation": "an absorption spectrum", "qualified_as": {"refractive index": "a mean over directions", "birefringence": "in size"}, "values": {"refractive index": 3.29, "birefringence": 0.0977}, "vCPU_hours": 2.7, "longest_run": "Our DFT code, HSE06 single point with band energies (24 atoms, 18 k-points, bands at 7 k-points): 8.3 min on 16 vCPUs (Intel Xeon)", "time_is_shared_with": ["r²SCAN with independent particles and HSE06's gap", "r²SCAN with independent particles and HSE06's gap, at long wavelengths"]}, {"method": "r²SCAN with independent particles and HSE06's gap, at long wavelengths", "program": "our DFT code", "structure_from": "r²SCAN", "calculation": "an absorption spectrum", "qualified_as": {"refractive index": "a mean over directions", "birefringence": "in size"}, "values": {"refractive index": 2.91, "birefringence": 0.0589}, "vCPU_hours": 2.7, "longest_run": "Our DFT code, HSE06 single point with band energies (24 atoms, 18 k-points, bands at 7 k-points): 8.3 min on 16 vCPUs (Intel Xeon)", "time_is_shared_with": ["r²SCAN with independent particles and HSE06's gap", "r²SCAN with independent particles and HSE06's gap, at 589 nm"]}, {"method": "r²SCAN0", "program": "our DFT code", "structure_from": "r²SCAN0", "calculation": "the dielectric response", "qualified_as": {"refractive index": "of the electrons alone, at long wavelengths", "birefringence": "of the electrons alone, at long wavelengths; in size"}, "caution": "Some of these results are doubtful; see the notes after them.", "values": {"static permittivity": 9.4, "electronic permittivity": 7.71, "refractive index": 2.78, "birefringence": 0.091}, "details": {"static permittivity": "a mean over directions, with 9.54 along a and 9.13 along c of the calculated P4_32_12 cell", "electronic permittivity": "a mean over directions, with 7.87 along a and 7.37 along c of the calculated P4_32_12 cell", "refractive index": "a mean over directions, with 2.81 along a and 2.71 along c of the calculated P4_32_12 cell"}, "vCPU_hours": 36, "longest_run": "Our DFT code, r²SCAN0 DFPT Γ-point phonons with their ground state (24 atoms, 16 k-points): 49 min on 32 vCPUs (Intel Xeon)"}, {"method": "r²SCANh", "program": "our DFT code", "structure_from": "r²SCANh", "calculation": "the dielectric response", "qualified_as": {"refractive index": "of the electrons alone, at long wavelengths", "birefringence": "of the electrons alone, at long wavelengths; in size"}, "caution": "Some of these results are doubtful; see the notes after them.", "values": {"static permittivity": 10.1, "electronic permittivity": 8.31, "refractive index": 2.88, "birefringence": 0.0949}, "details": {"static permittivity": "a mean over directions, with 10.2 along a and 9.78 along c of the calculated P4_32_12 cell", "electronic permittivity": "a mean over directions, with 8.49 along a and 7.94 along c of the calculated P4_32_12 cell", "refractive index": "a mean over directions, with 2.91 along a and 2.82 along c of the calculated P4_32_12 cell"}, "vCPU_hours": 43, "longest_run": "Our DFT code, r²SCANh DFPT Γ-point phonons with their ground state (24 atoms, 16 k-points): 65 min on 32 vCPUs (Intel Xeon)"}], "GW and the Bethe–Salpeter equation": [{"method": "r²SCAN with independent particles and G₀W₀'s gap", "program": "our DFT code", "structure_from": "r²SCAN", "calculation": "an absorption spectrum", "qualified_as": {"electronic permittivity": "a mean over directions"}, "values": {"electronic permittivity": 8.32}, "vCPU_hours": 33, "longest_run": "Our DFT code, G₀W₀@r²SCAN quasiparticle energies with their ground state (24 atoms, 2 k-points, 5,461 bands, 260 eV screening cutoff): 24 min on 60 vCPUs (AMD EPYC)", "time_is_shared_with": ["r²SCAN with independent particles and G₀W₀'s gap, at 589 nm", "r²SCAN with independent particles and G₀W₀'s gap, at long wavelengths"]}, {"method": "r²SCAN with independent particles and G₀W₀'s gap, at 589 nm", "program": "our DFT code", "structure_from": "r²SCAN", "calculation": "an absorption spectrum", "qualified_as": {"refractive index": "a mean over directions", "birefringence": "in size"}, "notes": ["A shift to G₀W₀'s gap, with no excitons to draw the absorption back down, tends to make the index and its dispersion too low, most where the gap is wide."], "values": {"refractive index": 3.24, "birefringence": 0.0906}, "vCPU_hours": 33, "longest_run": "Our DFT code, G₀W₀@r²SCAN quasiparticle energies with their ground state (24 atoms, 2 k-points, 5,461 bands, 260 eV screening cutoff): 24 min on 60 vCPUs (AMD EPYC)", "time_is_shared_with": ["r²SCAN with independent particles and G₀W₀'s gap", "r²SCAN with independent particles and G₀W₀'s gap, at long wavelengths"]}, {"method": "r²SCAN with independent particles and G₀W₀'s gap, at long wavelengths", "program": "our DFT code", "structure_from": "r²SCAN", "calculation": "an absorption spectrum", "qualified_as": {"refractive index": "a mean over directions", "birefringence": "in size"}, "notes": ["A shift to G₀W₀'s gap, with no excitons to draw the absorption back down, tends to make the index and its dispersion too low, most where the gap is wide."], "values": {"refractive index": 2.88, "birefringence": 0.0578}, "vCPU_hours": 33, "longest_run": "Our DFT code, G₀W₀@r²SCAN quasiparticle energies with their ground state (24 atoms, 2 k-points, 5,461 bands, 260 eV screening cutoff): 24 min on 60 vCPUs (AMD EPYC)", "time_is_shared_with": ["r²SCAN with independent particles and G₀W₀'s gap", "r²SCAN with independent particles and G₀W₀'s gap, at 589 nm"]}]}, "without_a_value": [{"methods": ["the dielectric response, on B3LYP in our DFT code"], "why": "It ran, and gave no value of this that we count. Its report says: This tool's values are printed only as calculated, and are too unsure to count as results. The response to a field didn't converge with the k-points of our usual mesh, nor with those of a finer one."}], "notes_on_the_results": {"notes_on_several_methods": [{"methods": ["HSE06", "HSE06+D3", "HSEsol", "PBE0", "r²SCAN0", "r²SCANh"], "note": "The field's k-mesh was a little too coarse. So the response is corrected by two thirds of the change that r²SCAN shows from that mesh to a converged one, since HSE06's electronic permittivity changed by about that share in our tests."}]}}